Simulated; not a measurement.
{"formula": "CaPtAl", "space_group": "Pnma", "property": "dilute substitutional solute", "of": {"solute": "Mg"}, "method": {"name": "r²SCAN supercell, relaxed in a fixed cell and corrected for its strain", "program": "dft", "known_error": "In pure non-magnetic metals, plain r²SCAN missed 22 measured heats of solution by 0.13 eV on average and up to 0.5, 32 changes of volume by 0.6 Å³ and up to 3.8, with transition metals' the worst, and 18 bindings with a vacancy by 0.07 eV and up to 0.2, and all three heats at saturation were 0.3 to 0.7 eV too high; no compound was checked."}, "notes": ["One atom of Mg took the place of one of Al or Ca or Pt in a supercell of 48 atoms that repeats every 10.6 Å, and the atoms were relaxed in the fixed cell. Each of three unlike sites was calculated.", "The values leave out spin–orbit coupling."], "caution": "The crystal's structure or ground state is in some doubt; see the notes after the results.", "structure": {"cell": {"a": 7.142, "b": 4.278, "c": 7.814}, "sites": [["Ca", "4c", 0.0246, 0.25, 0.1754], ["Pt", "4c", 0.2866, 0.25, 0.8802], ["Al", "4c", 0.1409, 0.25, 0.5627]], "relaxed_in": "r²SCAN", "starting_structure": "a measured one from the Crystallography Open Database"}, "values": {"replaces": "Al", "heat_of_solution_from_its_element_eV": -0.27, "chemical_potential_of_the_replaced_atom_for_that_heat_from_its_element_eV": -0.78, "heat_of_solution_at_saturation_eV": 0.02, "change_of_volume_Å3_per_solute_atom": 5.2}, "ground_state": {"method": "r²SCAN", "program": "dft", "energy_above_hull_meV_per_atom": 0, "magnetic_order": "none"}, "notes_on_the_results": {"notes": ["Its heat of solution on Al is −0.27 eV, counted from hcp Mg (space group P6_3/mmc), so dissolving it gives off heat. That is for the growth of the host that favours the solute most, with a chemical potential, counted from the element at 0 K, of −0.78 eV for Al, in equilibrium with solid Ca₂Pt₂Al from the Materials Project. The heat would be −0.18 eV on Ca and 0.89 eV on Pt, in the growth that favours each. So those differences needn't be site preferences. The Mg prefers the site of Al to that of Ca by 0.59 eV where the host is grown poorest in Al, the site of Al to that of Ca by 0.09 eV where it is poorest in Ca, and the site of Al to that of Ca by 0.54 eV where it is poorest in Pt. At saturation the heat on Al is 0.02 eV, with chemical potentials, counted from the elements at 0 K, of −0.14 eV for Mg and −0.63 eV for Al, in equilibrium with solid CaMgPt (structure by analogy). That heat depends on how stable solid CaMgPt really is, for which only a predicted structure was used. With little or no cost even then, it may dissolve far beyond the dilute limit, or form a compound that isn't listed.", "With the Mg on Al, relaxing moves the nearest atoms: 4 Pt by 0.10 Å outwards on average. The Mg ends 0.04 Å off the site, and as nearest neighbours has 4 Pt at 2.65 to 2.81 Å, 2 Al at 3.13 Å and 1 Ca at 3.17 Å. By the cell's stress and the host's bulk modulus, each atom of Mg would swell the crystal by 5.2 Å³, or 26% of a mean atom's volume. This state has no moments, and no run started with one on the solute.", "On Ca the Mg would change the volume by −8.2 Å³, and has 5 Pt at 2.88 to 3.07 Å, 6 Al at 3.08 to 3.31 Å and 2 Ca at 3.46 Å. On Pt it would change the volume by +13.5 Å³, and has 4 Al at 2.77 to 2.88 Å and 5 Ca at 3.07 to 3.20 Å.", "No site between the atoms was calculated. Each cell was relaxed again after the Mg had been pushed 0.3 Å off its place, so that no symmetry could hold it. That gained no more than 0.02 eV. A lower form may still have been missed. Zero-point motion and the entropy of vibrations are left out.", "The remaining notes are on the crystal's structure and ground state.", "Learned potentials relaxed some other structures of this formula and put them higher, and DFT didn't calculate them, so one may still be lower."]}, "run_times": {"this_property": ["Choice of a supercell: 3 s on 16 vCPUs (AMD EPYC).", "r²SCAN single point, 9 runs: from 13 s (12 atoms, 768 k-points) to 2.2 min (48 atoms, 192 k-points) on 16 vCPUs (AMD EPYC), summing to 9.3 min.", "r²SCAN relaxation in a fixed cell, 9 runs (48 atoms, 16 k-points): from 30 s (4 steps) to 49 s (5 steps) on 16 vCPUs (AMD EPYC), summing to 5.5 min.", "Together these used 4.0 vCPU-hours.", "Its runs, timed or not, include those on the perfect crystal, but not any shared ones behind its elements' energies and its competing phases."]}}